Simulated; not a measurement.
{"formula": "CsLaMgI6", "space_group": "P312", "property": "relaxed structure and formation energy", "method": {"name": "r²SCAN+rVV10", "program": "our DFT code"}, "notes": ["A learned potential took the relaxation's first steps, and DFT finished it. No distortion of lower symmetry was looked for, except any that an order of spins or orbitals brings, so the crystal may be unstable against one.", "The values with spin–orbit coupling rest on a further run, with no atom moved. All the others leave it out. In our tests on six compounds, our DFT code and VASP differed by 0.01 eV per atom on average in the coupling's effect on the formation energy.", "The hull is built from a list of measured and predicted phases of these elements, in the same method. Most of those were relaxed by a learned potential and then loosely by DFT, which in a few left the potential's cell as it was.", "Our list of phases has no other structure of this formula, so none was compared.", "The gap of a halide in r²SCAN+rVV10 is typically 25 to 35% too narrow, by our tests.", "With spin–orbit coupling a gap in r²SCAN+rVV10 is usually too narrow, so it needn't be nearer the real one than the gap without."], "structure": {"cell": {"a": 7.886, "c": 8.25}, "sites": [["Cs", "1a", 0, 0, 0], ["La", "1d", "1/3", "2/3", 0.5], ["Mg", "1f", "2/3", "1/3", 0.5], ["I", "6l", 0.3814, 0.0222, 0.7132]], "relaxed_in": "r²SCAN+rVV10", "before_relaxation": {"source": "a calculated one from the Alexandria database", "space_group": "P312", "cell": {"a": 7.971, "c": 8.663}, "sites": [["Cs", "1a", 0, 0, 0], ["La", "1d", "1/3", "2/3", 0.5], ["Mg", "1f", "2/3", "1/3", 0.5], ["I", "6l", 0.3815, 0.0206, 0.7037]]}}, "values": {"formation_energy_eV_per_atom": -1.532, "energy_above_hull_meV_per_atom": 77, "cohesive_energy_eV_per_atom": 3.26, "band_gap_eV": 3.63, "gap_is_direct": false, "least_direct_gap_eV": 3.65, "density_g_per_cm3": 3.95, "volume_Å3_per_atom": 49.36, "magnetic_order": "none", "formation_energy_with_spin_orbit_eV_per_atom": -1.515, "band_gap_with_spin_orbit_eV": 3.3, "least_direct_gap_with_spin_orbit_eV": 3.3, "dimensions_of_bonding": 3, "is_polar": false, "nearest_neighbours_Å": {"Mg–I": 2.94, "La–I": 3.17, "Cs–I": 3.76}, "neighbours": {"Cs": "6 I at 3.76 Å [CsI₆ octahedron, angles 85 to 99°]", "La": "6 I at 3.17 Å [LaI₆ octahedron, angles 80 to 97°]", "Mg": "6 I at 2.94 Å [MgI₆ octahedron, angles 88 to 97°]", "I": "1 Mg at 2.94 Å, 1 La at 3.17 Å and 1 Cs at 3.76 Å"}, "lowest_mixture_of_other_formulas": [{"formula": "CsMgI3", "space_group": "P6_3/mmc", "share_of_atoms": 0.556, "formation_energy_eV_per_atom": -1.478, "structure_is_from": "the Materials Project"}, {"formula": "LaI3", "space_group": "Cmcm", "share_of_atoms": 0.444, "formation_energy_eV_per_atom": -1.773, "structure_is_from": "the Materials Project"}], "energy_above_that_mixture_meV_per_atom": 77}, "notes_on_the_results": {"notes": ["Through its 6 I, La shares edges with 3 Mg. Through its 6 I, Mg shares edges with 3 La. That count leaves out Cs.", "The formation energy is relative to bcc Cs, double hcp La, hcp Mg and solid I₂.", "No moments survive from a start with parallel spins.", "The band gap is indirect, from a point near k = (0, 0, 0.39) to Γ. At their nearest, the two edges' k-points lie 0.30 Å⁻¹ apart. The least direct gap lies at Γ. Here k is in the reciprocal axes of the conventional cell."], "on_the_method": {"known_error": "On compounds with a large volume per atom in our tests, it missed measured formation enthalpies by 0.06 eV per atom and volumes by 1.7% on average. Its competing phases and elements may have used any of our builds. Put on one zero, their energies agreed within 0.13 meV per atom in nine of ten, but about one magnetic run in fifty ended in another state."}}, "run_times": {"relaxation_and_ground_state": ["The learned potential PET-MAD, first guess at the structure, which DFT may not use (9 atoms): 11 s on 4 vCPUs (AMD EPYC).", "Our DFT code, r²SCAN+rVV10 single point, 2 runs (9 atoms, 3×3×3 k-mesh): 18 s and 38 s (spin-polarised) on 4 vCPUs (Intel Xeon).", "Our DFT code, r²SCAN+rVV10 relaxation (9 atoms, 3×3×3 k-mesh, 7 steps): 54 s on 4 vCPUs (Intel Xeon).", "Our DFT code, r²SCAN+rVV10 relaxation (9 atoms, 5×5×5 k-mesh, 2 steps): 11 s on 16 vCPUs (Intel Xeon).", "Our DFT code, r²SCAN+rVV10 single point with band energies (9 atoms, 3×3×3 k-mesh, bands at 39 k-points): 13 s on 16 vCPUs (Intel Xeon).", "Our DFT code, r²SCAN+rVV10 single point with band energies, 2 runs (9 atoms, 3×3×3 k-mesh): 34 s (bands at 17 k-points) and 57 s (bands at 30 k-points) on 4 vCPUs (Intel Xeon).", "Our DFT code, r²SCAN+rVV10+SOC single point with band energies, 2 runs (9 atoms, 3×3×3 k-mesh): 7 s (bands at 8 k-points) and 21 s (with a search for the band edges over many further k-points) on 16 vCPUs.", "Together these used 28 vCPU-minutes."]}}